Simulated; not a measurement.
{"formula": "TiMn3Ir2Al2", "space_group": "P-4m2", "property": "electric field gradients and quadrupole couplings", "method": {"name": "r²SCAN", "program": "dft", "known_error": "These runs use the DFT code's usual PAW data, as the ground state did."}, "notes": ["The gradients are for atoms at rest. Vzz is the tensor's principal value of largest size. A coupling is the size of eQVzz/h, for the isotope's tabulated quadrupole moment Q (Stone, IAEA, INDC(NDS)-0833, 2021). A site's number counts its element's sites in the structure's order.", "Spin–orbit coupling is left out, which can move the gradients at and beside Ir. In our tests it moved some heavy elements' by next to nothing, and Bi's in Bi₂Se₃ by over half.", "The gradients are those of the magnetic state, whose order, uneven filling of the orbitals or slight distortion can give a site a gradient or an asymmetry that the structure's symmetry forbids. Where it makes a site's atoms differ, the largest is given. An NQR line leaves out the hyperfine field of that order, which would split it.", "The remaining notes are on the crystal's structure and ground state.", "r²SCAN can give a metal moments that are too large, or that the real one lacks, and can choose the wrong order.", "r²SCAN's large moments on Mn made several metals' volumes over 5% too large in our tests."], "values": {"sites": {"Ti": {"Vzz_1e21_V_per_m2": -0.55, "asymmetry": 0.0, "isotope": "49Ti", "quadrupole_coupling_size_MHz": 3.27, "highest_NQR_line_MHz": 0.7}, "Mn1": {"Vzz_1e21_V_per_m2": 0.94, "asymmetry": 0.0, "isotope": "55Mn", "quadrupole_coupling_size_MHz": 7.5, "highest_NQR_line_MHz": 2.25}, "Mn2": {"Vzz_1e21_V_per_m2": 0.22, "asymmetry": 0.79, "isotope": "55Mn", "quadrupole_coupling_size_MHz": 1.79, "highest_NQR_line_MHz": 0.49}, "Ir": {"Vzz_1e21_V_per_m2": 7.81, "asymmetry": 0.01, "Vzz_axis": "at right angles to c", "isotope": "191Ir", "quadrupole_coupling_size_MHz": 154, "highest_NQR_line_MHz": 77.0}, "Al1": {"Vzz_1e21_V_per_m2": 0.47, "asymmetry": 0.0, "isotope": "27Al", "quadrupole_coupling_size_MHz": 1.67, "highest_NQR_line_MHz": 0.501}, "Al2": {"Vzz_1e21_V_per_m2": -0.83, "asymmetry": 0.0, "isotope": "27Al", "quadrupole_coupling_size_MHz": 2.96, "highest_NQR_line_MHz": 0.887}}}, "structure": {"cell": {"a": 4.398, "c": 5.841}, "sites": [["Ti", "1a", 0, 0, 0], ["Mn", "1c", 0.5, 0.5, 0.5], ["Mn", "2g", 0, 0.5, 0.27], ["Ir", "2g", 0, 0.5, 0.7592], ["Al", "1b", 0.5, 0.5, 0], ["Al", "1d", 0, 0, 0.5]], "relaxed_in": "r²SCAN", "starting_structure": "a calculated one from the Open Quantum Materials Database"}, "ground_state": {"method": "r²SCAN", "program": "dft", "energy_above_hull_meV_per_atom": 1, "magnetic_order": "antiferromagnetic"}, "notes_on_the_results": {"notes": ["Among the atoms of Ir, Vzz lies along 2 different directions.", "By Löwdin's projections in the DFT code, Ir's d orbitals hold 8.14 electrons, and dxy + dx²−y² − (dxz + dyz)/2 − dz² is +0.07, with z along the axis of Vzz. These counts move charge from anions to cations, so they compare only between sites with like neighbours, and to about 0.03 electron. A positive imbalance makes Vzz more positive, but uneven p orbitals, which aren't counted, often outweigh it.", "The gradient at Ir is less sure than the known error says.", "At Ti, Mn1, Mn2, Al1 and Al2, a coarser mesh of k-points may change the gradient by up to a quarter, or by 0.04 × 10²¹ V/m² where it is small."]}, "run_times": {"this_property": ["r²SCAN single point with electric field gradients (16 atoms, 800 k-points, spin-polarised): 6.8 min on 4 vCPUs (Intel Xeon).", "r²SCAN single point with electric field gradients on a coarser k-mesh as a check (16 atoms, 384 k-points, spin-polarised): 5.6 min on 4 vCPUs (Intel Xeon).", "r²SCAN single point (16 atoms, 384 k-points, spin-polarised): 30 s on 16 vCPUs (AMD EPYC).", "Together these used 58 vCPU-minutes."]}}